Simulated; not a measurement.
{"formula": "Cs2Tl3InBr6", "space_group": "C2/m", "property": "effective masses", "method": {"name": "r²SCAN+rVV10 without spin–orbit coupling or phonons, as the bare bands' conductivity masses, averaged over each edge's carriers at 300 K", "program": "The DFT code and BoltzTraP2 26.3.1", "known_error": "In our tests against HSE06 with spin–orbit coupling, r²SCAN's mean masses were 8% off for the electrons of 12 semiconductors and 13% off for the holes of nine, which were mostly too light."}, "notes": ["A carrier's mass is the harmonic mean over directions.", "The distance to the next band is the least at one k-point, among the states within 0.1 eV of the edge.", "Spin–orbit coupling on its heavy atoms can change the masses markedly.", "Coordinates of k are in the reciprocal axes of the conventional cell.", "The remaining notes are on the crystal's structure and ground state.", "Without spin–orbit coupling, the gap in r²SCAN+rVV10 of a halide of Tl or Pb is typically about 10% too narrow.", "With spin–orbit coupling a gap in r²SCAN+rVV10 is usually too narrow, so it needn't be nearer the real one than the gap without."], "structure": {"cell": {"a": 20.833, "b": 4.809, "c": 9.622, "beta": 102.33}, "sites": [["Cs", "4i", 0.3355, 0, 0.1809], ["Tl", "2a", 0, 0, 0], ["Tl", "4i", 0.3314, 0, 0.6735], ["In", "2c", 0, 0, 0.5], ["Br", "4i", 0.1607, 0, 0.0858], ["Br", "4i", 0.1612, 0, 0.5519], ["Br", "4i", 0.4915, 0, 0.7443]], "relaxed_in": "r²SCAN+rVV10", "starting_structure": "a calculated one from the Alexandria database"}, "values": {"electron_mass_mₑ": 0.51, "electron_masses_by_direction_mₑ": {"along c": 0.34, "along b": 0.35, "normal to the bc plane": 14}, "electron_density_of_states_mass_mₑ": 1.4, "effective_density_of_conduction_states_at_300_K_per_cm3": 4.1e+19, "conduction_bottom_at": "Γ", "distance_to_the_next_conduction_band_eV": 0.45, "hole_mass_mₑ": 0.84, "hole_masses_by_direction_mₑ": {"along c": 0.55, "along b": 0.57, "normal to the bc plane": 22}, "hole_density_of_states_mass_mₑ": 1.9, "effective_density_of_valence_states_at_300_K_per_cm3": 6.5e+19, "valence_top_at": "near k = (0, 0.5, 0)", "distance_to_the_next_valence_band_eV": 0.71}, "ground_state": {"method": "r²SCAN+rVV10", "program": "dft", "energy_above_hull_meV_per_atom": 62, "magnetic_order": "none"}, "run_times": {"this_property": ["r²SCAN+rVV10 single point with band energies, 5 runs (12 atoms, 25 k-points): from 13 s (bands at 40 k-points) to 42 s (bands at 320 k-points) on 16 vCPUs (Intel Xeon), summing to 2.4 min.", "BoltzTraP2, band interpolation and Boltzmann transport (12 atoms, 3 bands, 512 irreducible k-points): 4 s on 4 vCPUs (Intel Xeon).", "Together these used 39 vCPU-minutes."]}}